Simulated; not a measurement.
{"formula": "Ca2Mg(PO4)2·2H2O", "space_group": "P-1", "property": "point defect", "of": {"defect": "Ca on Mg's site"}, "method": {"name": "r²SCAN supercell at one k-point, searched from several starting structures in PBEsol, relaxed in VASP, given its energies by single points in our DFT code, corrected for its size, and set against HSE06's band edges", "program": "VASP 6.6.1 for the supercells' structures, with our DFT code for their energies, our DFT code for the band edges and the permittivity, and pydefect 0.10.1 for the correction", "known_error": "This sort of defect wasn't checked systematically, but donors' levels deeper than 0.1 eV were 0.4 eV from measured ones on average, and anion vacancies' 0.6 eV; formation energies were 0.5 eV off for Schottky and Frenkel pairs, nearly all in halides, and a like calculation of neutral oxygen vacancies was 0.8 eV off. All those tests but the oxygen vacancies' had VASP's energies for the supercells, and not our DFT code's. The cells weren't relaxed again in our DFT code, which would usually change the energies only slightly."}, "notes": ["Charges from +2 to −2 were calculated, in a supercell of 95 atoms whose images lie 10.1 Å apart. There, at one mean-value k-point, away from Γ, VASP relaxed 18 defect structures with PBEsol, and then, with r²SCAN, the best at each charge that the defect held. A relaxation stops, often at its first step in the second functional, once it is predicted to gain under 4 meV more in the first or 8 meV in the second, and that gain is counted. One that runs out of steps may have up to 50 meV left. The size correction (after Kumagai and Oba) uses a static permittivity of 7.0 to 9.0 by axis.", "H₂ and O₂ are taken as no richer than at 1000 K and 1 bar, and all else is at 0 K.", "An electron that might trap itself beside it wasn't sought. Only the nearest neighbours are listed, so longer bonds may be left out. HSE06 often makes so wide a gap too narrow, by a few tenths of an eV or, in the widest, by over 2 eV, so levels may lie further from one edge or both than is given, and one just inside the true gap may be missed. The edges' error also passes into the formation energies of charged states, and of those with a shallow or localised carrier.", "The remaining notes are on the crystal's structure and ground state.", "The gap in r²SCAN is typically 20 to 30% too narrow, by our tests."], "caution": "Some of these results are doubtful; see the notes after them.", "structure": {"cell": {"a": 5.438, "b": 5.718, "c": 6.779, "alpha": 107.44, "beta": 97.22, "gamma": 108.65}, "sites": [["Ca", "2i", 0.3479, 0.6987, 0.2391], ["Mg", "1a", 0, 0, 0], ["H", "2i", 0.0803, 0.1698, 0.6831], ["H", "2i", 0.1457, 0.1231, 0.3974], ["P", "2i", 0.3359, 0.6658, 0.7559], ["O", "2i", 0.0686, 0.9497, 0.2779], ["O", "2i", 0.1063, 0.666, 0.8719], ["O", "2i", 0.2799, 0.3769, 0.6144], ["O", "2i", 0.3655, 0.8425, 0.6244], ["O", "2i", 0.4038, 0.2543, 0.0713]], "relaxed_in": "r²SCAN", "starting_structure": "a measured one from the Crystallography Open Database"}, "values": {"host_band_gap_eV": 7.47, "stable_charges": [0], "transition_levels": [], "formation_energy_with_fermi_level_at_valence_band_top_eV": {"0": 0.75}, "formation_energy_with_fermi_level_in_mid_gap_eV": 0.75, "growth_for_these_energies": {"favours_the_defect": "most", "chemical_potentials_from_elements_at_0_K_eV": {"Ca": -6.21, "Mg": -5.19}, "in_equilibrium_with": ["solid Ca₅(PO₄)₃(OH) from the Materials Project", "solid H₂O from the Materials Project", "solid CaHPO₄ from the Materials Project"]}, "opposite_growth": {"chemical_potentials_from_elements_at_0_K_eV": {"Ca": -5.95, "Mg": -4.57}, "in_equilibrium_with": ["solid Mg₃(PO₄)₂ from the Materials Project", "solid Mg₃(PO₄)₂·4H₂O (structure by analogy)"], "adds_to_formation_energy_eV": 0.36}}, "ground_state": {"method": "r²SCAN", "program": "our DFT code", "energy_above_hull_meV_per_atom": 0, "magnetic_order": "none"}, "notes_on_the_results": {"notes": ["Aligned by the mean electrostatic potential, HSE06's valence-band top lies 0.83 eV below r²SCAN's, and its conduction-band bottom 0.30 eV above r²SCAN's, whose gap is 6.35 eV with the supercell's settings. Unless it is said below, a deep level stays put while those edges move, so its depth changes by that edge's shift.", "The formation energies and levels are from single points in our DFT code with r²SCAN, at the same k-point, on the structures that VASP relaxed: the perfect cell's and the defect's at charges of +2, +1, 0 and −2, and also as the trapped hole distorts it. The elements' energies are our DFT code's too, as the chemical potentials are. The structures, the spins, the orbitals that decide which states count and the relaxation that follows a capture are VASP's. So are r²SCAN's own gap and band edges above, and the energy by which the perfect crystal traps a carrier, which therefore compares only roughly with the energies here.", "At a charge of 0, it has 6 O at 2.23 to 2.31 Å and 2 H at 2.68 Å, where Mg had 6 O at 2.00 to 2.14 Å and 2 H at 2.52 Å. At a charge of +1 the defect has the localised hole. 72% of its orbital is on one O, with 17% on another O nearby. The first O's bond to P, of 1.52 Å, lengthens by 0.07 Å, and its 2 bonds to Ca, of 2.43 to 2.48 Å, lengthen by between 0.17 and 0.26 Å.", "The following capture's numbers are only for information, and aren't settled, since the energy of one of its two charges isn't. At a charge of +1 the defect can capture an electron from the conduction-band bottom, which frees 6.40 eV. The atoms then move, by 2.6 amu^½ Å in mass-weighted distance, and give 1.49 eV to phonons, so the emission peaks at 4.91 eV. Of that relaxation, 0.45 eV is the correction for the cell's size, mostly for the ions' polarisation beyond it. The motion and its forces are only those within the cell. By the forces that set off that motion, the phonons' mean energy is 96 meV, and so the Huang–Rhys factor is 16. That makes the band 0.89 eV wide at half its height in the cold, and 0.91 eV at 300 K. The two states' parabolas cross 4.0 eV up, which is the classical barrier to capture without light. Any error in HSE06's gap passes into these energies.", "A hole traps itself beside it by 1.07 eV, and in the perfect crystal by 1.02 eV, both by VASP, so the defect hardly binds it, and the energy and levels at a charge of +1 aren't counted.", "These numbers aren't settled, and are only for information. With the Fermi level at the valence-band top, the formation energy came out at 0.97 eV at a charge of +2 and −0.33 eV at +1. A localised carrier's energy is from an orbital of the distorted cell without it, and moves with its band edge from r²SCAN to HSE06. Counted from the valence-band top, the runs put the level (+1/0) at 1.08 eV.", "With the Fermi level at the valence-band top, the formation energy is 17.40 eV at a charge of −2. By these runs that charge is never stable, and in a larger cell the defect may not keep it."]}, "run_times": {"this_property": ["Our DFT code, r²SCAN single point (19 atoms, 60 k-points): 15 s on 4 vCPUs (Intel Xeon).", "Our DFT code, HSE06 single point with band energies (19 atoms, 36 k-points, bands at 1 k-point): 45 s on 16 vCPUs (Intel Xeon).", "Our DFT code, r²SCAN single point with band energies (19 atoms, 120 k-points, bands at 4 k-points): 6 s on 16 vCPUs (Intel Xeon).", "Our DFT code, r²SCAN DFPT Γ-point phonons, permittivity and Born charges with their ground state (19 atoms, 60 k-points, further k-points of its own for the field's response): 32 s on 16 vCPUs (AMD EPYC).", "pydefect, finite-size charge corrections, 23 runs: 2 to 4 s each on 4 vCPUs, summing to 54 s.", "Our DFT code, r²SCAN single point, 6 runs (95 atoms, 1 k-point): from 17 s to 1.9 min (spin-polarised, charged cell) on 4 vCPUs (Intel Xeon), summing to 5.0 min.", "Our DFT code, r²SCAN single point with band energies (19 atoms, 120 k-points, bands at 15 k-points): 31 s on 4 vCPUs (Intel Xeon).", "Its runs, timed or not, include those on the perfect crystal, and any on an element, but not those behind its hull of competing phases."]}}